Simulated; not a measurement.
{"formula": "Ba2SiO4", "space_group": "Pnma", "property": "vacancy", "of": {"defect": "O vacancy", "site": ["O", "4c", 0.4886, 0.25, 0.584], "charge": 0}, "method": {"name": "r²SCAN supercell, relaxed in a fixed cell", "program": "dft", "known_error": "In 25 pure metals the vacancy's energy was 0.3 eV from the measured one on average and up to 1.1 eV off, and O's in twelve oxides 0.8 eV and up to 1.9; no alloy or metallic compound was checked, and of magnetic compounds only two oxides, whose O vacancies were 0.3 and 0.9 eV too high."}, "notes": ["It is in a supercell of 112 atoms that repeats every 12.7 Å.", "In the compound the chemical potential of O is at most its element's, and wherever it is lower, the vacancy costs less by as much.", "Only the neutral defect was calculated, though in a crystal with a gap a charged one may cost less.", "An element's sites are numbered in the order in which the structure lists them.", "The remaining notes are on the crystal's structure and ground state.", "The gap in r²SCAN is typically 20 to 30% too narrow, by our tests."], "structure": {"cell": {"a": 7.521, "b": 5.802, "c": 10.257}, "sites": [["Ba", "4c", 0.0086, 0.25, 0.1943], ["Ba", "4c", 0.3389, 0.25, 0.9155], ["Si", "4c", 0.272, 0.25, 0.5794], ["O", "4c", 0.194, 0.25, 0.4291], ["O", "4c", 0.4886, 0.25, 0.584], ["O", "8d", 0.1929, 0.0189, 0.6499]], "relaxed_in": "r²SCAN", "starting_structure": "a calculated one from the Materials Project"}, "values": {"formation_energy_with_its_atom_put_in_its_element_eV": 6.07, "the_same_with_no_atom_moved_eV": 6.23, "element_as": "O₂ molecules", "change_of_net_moment_muB": 0.0}, "ground_state": {"method": "r²SCAN", "program": "dft", "energy_above_hull_meV_per_atom": 0, "magnetic_order": "none"}, "notes_on_the_results": {"notes": ["Of the sites that DFT relaxed, the cheapest is O2.", "Relaxing moves the nearest atom, Si, by 0.11 Å inwards.", "The crystal's gap in r²SCAN is 5.40 eV, and the vacancy leaves 2.0 electrons in it, about 2.2 eV above the valence band.", "A learned potential (PET-OMat) gave DFT its first guesses, and found no other low minimum by pushing the atoms around this vacancy. Also relaxed: O3, 0.10 eV higher (its largest move is Si's 0.17 Å and its highest filled level lies about 2.2 eV above the valence band); O1, 0.19 eV higher (its largest move is Si's 0.14 Å and its highest filled level lies about 2.3 eV above the valence band)."]}, "run_times": {"this_property": ["The learned potential PET-OMat, relaxations of a supercell with a vacancy (111 atoms, 3 defect positions): 1.7 min on 16 vCPUs (Intel Xeon).", "r²SCAN relaxation in a fixed cell, 4 runs (4 k-points): from 1.9 min (112 atoms, 4 steps) to 9.1 min (111 atoms, 8 steps) on 16 vCPUs (AMD EPYC), summing to 21 min.", "r²SCAN single point, 11 runs (111 atoms): from 49 s (4 k-points) to 3.8 min (4 k-points, spin-polarised) on 16 vCPUs, summing to 26 min.", "r²SCAN single point, 2 runs (28 atoms): 7 s (16 k-points) and 14 s (64 k-points) on 4 vCPUs (AMD EPYC).", "Together these used 13 vCPU-hours.", "Its runs, timed or not, include those on the perfect crystal, but not any shared ones behind its element's energy."]}}